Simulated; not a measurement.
{"material": "amorphous Ge₁₇In₁₂Ag₅Te₆₆", "nominal_atomic_percent": {"Ag": 5.0, "Ge": 17.0, "In": 12.0, "Te": 66.0}, "how_its_cells_were_made": "The learned potential PET-MAD-S 1.6 cooled 6 melts of about 100 atoms (starting temperature 900 to 1000 K) at 6.7 to 8.1 K/ps, under 1 GPa and with its pressure corrected to DFT's, to 45% of their starting temperature, and then to 300 K in a few ps. VASP, in r²SCAN+rVV10 without spin, then relaxed each glass's atoms and volume at 0 K. The melts were cooled under a load, which was chosen to bring six trial glasses near their measured densities. So fast a quench leaves more disorder than a real glass has, and the composition may really crystallise or unmix.", "cell": "Number 1 of 6. One cell's values scatter about the glass's.", "atoms_in_the_cell": {"Ag": 5, "Ge": 17, "In": 11, "Te": 65}, "structure": {"method": "A learned potential's quench, last relaxed in r²SCAN+rVV10 by our DFT code.", "cubic_cell_side_angstrom": 14.766, "positions_angstrom": {"Ag": [[14.7, 9.89, 7.94], [3.08, 2.65, 12.08], [2.86, 9.15, 8.14], [6.38, 1.68, 12.31], [9.74, 8.53, 7.98]], "Ge": [[10.51, 0.22, 13.3], [5.96, 13.03, 11.61], [14.16, 14.1, 8.72], [2.87, 12.75, 9.37], [12.52, 5.59, 14.35], [10.87, 12.22, 14.21], [11.98, 12.99, 2.94], [1.5, 5.97, 7.1], [11.94, 2.23, 1.19], [14.18, 2.55, 13.0], [3.36, 0.27, 6.84], [11.4, 8.82, 12.7], [5.77, 9.35, 11.21], [11.67, 1.59, 7.26], [2.61, 0.42, 10.57], [14.53, 8.86, 14.65], [2.82, 3.13, 4.62]], "In": [[8.38, 12.28, 2.72], [11.54, 5.28, 4.64], [5.62, 9.31, 1.24], [8.98, 2.68, 9.66], [1.49, 5.59, 13.32], [1.93, 11.73, 14.31], [0.35, 8.5, 4.4], [9.31, 13.05, 8.46], [5.19, 1.72, 1.44], [6.43, 10.77, 7.4], [9.1, 2.8, 3.71]], "Te": [[1.22, 1.2, 8.31], [4.61, 10.97, 5.21], [5.18, 6.93, 12.65], [6.25, 13.19, 8.83], [2.61, 8.57, 13.88], [0.5, 4.07, 5.59], [12.91, 9.65, 5.75], [13.91, 7.22, 12.56], [7.13, 9.9, 3.55], [11.92, 7.13, 6.78], [10.83, 10.87, 1.84], [4.2, 4.54, 13.84], [12.47, 13.79, 6.77], [8.99, 10.26, 13.59], [14.49, 7.09, 8.75], [11.55, 2.78, 13.23], [5.61, 8.48, 8.71], [0.69, 3.72, 11.09], [11.41, 9.5, 10.08], [14.49, 14.72, 12.62], [8.4, 7.01, 9.95], [10.56, 5.95, 11.34], [11.44, 4.06, 9.49], [8.66, 0.4, 11.37], [1.58, 14.69, 0.53], [11.34, 12.28, 10.35], [12.96, 14.42, 1.01], [3.5, 4.0, 2.25], [0.27, 11.93, 9.85], [3.9, 0.57, 13.82], [6.43, 5.98, 3.16], [1.85, 0.63, 4.51], [2.78, 7.68, 5.61], [14.18, 12.29, 4.3], [12.75, 0.65, 10.48], [4.88, 1.76, 9.99], [7.29, 13.7, 0.56], [0.88, 10.59, 2.58], [9.21, 1.3, 0.75], [12.61, 7.61, 1.49], [8.95, 4.47, 6.16], [3.63, 13.96, 2.79], [6.99, 3.2, 14.49], [13.17, 10.89, 13.37], [2.37, 11.6, 6.92], [4.29, 2.9, 6.84], [9.02, 0.93, 7.31], [14.64, 3.86, 0.49], [6.65, 5.96, 5.91], [5.85, 13.73, 4.68], [3.19, 5.0, 8.81], [8.82, 7.43, 2.71], [7.08, 7.22, 14.74], [11.92, 2.4, 4.63], [4.99, 11.83, 0.19], [9.99, 13.98, 4.28], [7.89, 11.07, 11.16], [2.14, 7.46, 10.24], [3.18, 7.94, 1.72], [9.1, 10.84, 6.61], [10.27, 4.97, 2.06], [14.19, 6.0, 3.33], [3.78, 11.2, 11.38], [6.47, 1.75, 4.02], [6.93, 4.59, 9.96]]}}, "density": {"method": "The volume that VASP's r²SCAN+rVV10 gave after the learned potential's quench.", "known_error": "It was about 4% under the measured density in 32 chalcogenide glasses and films.", "g_per_cm3": 5.84}, "thermal_conductivity": {"method": "Calculated by the harmonic theory of Allen and Feldman, in r²SCAN+rVV10 without spin, by our plane-wave PAW DFT code. That relaxed the cell's atoms again at its volume, to 0.003 eV/Å, and found its force constants by perturbation theory, at 420 eV and Γ. They were interpolated to 4×4×4 wavevectors. The long-ranged forces of the Born charges are left out in this cell, where the filled and empty levels at that k-point, which may be a defect's, lie within 0.5 eV, and the levels there are smeared by 0.05 eV. A mode's diffusivity sums its couplings to the others by the heat flux, and we gave that sum's delta function a Gaussian's standard deviation of 0.3 meV, which is four spacings of the lower half of the modes. The modes have Bose–Einstein statistics, and the structure is frozen at every temperature. Anharmonicity, the long free paths of sound waves, any electrons' heat and a film's interfaces are left out.", "known_error": "It usually reads low, and it failed its check on changes. For about 35 chalcogenide glasses and films at room temperature, it gave a median of about 0.75 of the measured value, and 0.6 to 1.15 for eight in ten. Most bulk selenides read about 0.7, as did Ge₂Sb₂Te₅, the best-measured film, while one laboratory's films and two Te-rich glasses mostly read high. It followed the changes among bulk Ge–Ga–Se glasses, but among like tellurides it did worse than assuming none. Other temperatures are unchecked, and many such glasses soften or crystallise below 600 K.", "at_300_k_w_per_m_k": 0.144, "along_x_y_and_z_at_300_k_w_per_m_k": [0.146, 0.159, 0.127], "by_temperature_w_per_m_k": {"100 K": 0.135, "150 K": 0.141, "200 K": 0.142, "250 K": 0.143, "300 K": 0.144, "400 K": 0.144, "500 K": 0.145, "600 K": 0.145}}, "run_times": ["r²SCAN+rVV10 relaxation, perturbation theory and Allen–Feldman sums in our DFT code (98 atoms): 3,848 s on 16 vCPUs (AMD EPYC)."]}